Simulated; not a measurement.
{"formula": "La2O2(SeO3)", "space_group": "Pc", "property": "band gap under pressure", "method": {"name": "r²SCAN, from cells of slightly less and more volume with the shape and atoms relaxed, at 0 K", "program": "dft", "known_error": "In our tests of r²SCAN on nine mostly stiff crystals without moments, the gap's dE/d ln V was on average 1.0 eV from the measured one and its dE/dP 7 meV per GPa, though a soft crystal's error per GPa can be many times that."}, "notes": ["The remaining notes are on the crystal's structure and ground state.", "The gap in r²SCAN is typically 20 to 30% too narrow, by our tests."], "caution": "Some of these results are doubtful; see the notes after them.", "values": {"gap_slope_with_pressure_meV_per_GPa": null, "gap_slope_with_log_volume_eV": null, "least_direct_gap_slope_with_log_volume_eV": null, "hydrostatic_bulk_modulus_GPa": null}, "structure": {"cell": {"a": 8.858, "b": 11.278, "c": 5.719, "beta": 108.39}, "sites": [["La", "2a", 0, 0.1097, 0], ["La", "2a", 0.338, 0.1154, 0.6548], ["La", "2a", 0.6402, 0.3838, 0.8163], ["La", "2a", 0.6615, 0.111, 0.3373], ["Se", "2a", 0.3237, 0.3697, 0.1417], ["Se", "2a", 0.9628, 0.3645, 0.4531], ["O", "2a", 0.0286, 0.2518, 0.6532], ["O", "2a", 0.1654, 0.0007, 0.8298], ["O", "2a", 0.2466, 0.261, 0.2734], ["O", "2a", 0.4498, 0.2902, 0.0253], ["O", "2a", 0.4567, 0.4427, 0.3846], ["O", "2a", 0.4938, 0.0119, 0.9921], ["O", "2a", 0.6073, 0.2129, 0.6736], ["O", "2a", 0.8197, 0.4312, 0.5529], ["O", "2a", 0.8339, 0.0018, 0.1665], ["O", "2a", 0.8457, 0.2883, 0.1967]], "relaxed_in": "r²SCAN", "starting_structure": "a guess, made by putting other elements into another crystal's structure, and relaxing or resizing it with learned potentials"}, "ground_state": {"method": "r²SCAN", "program": "dft", "energy_above_hull_meV_per_atom": 8, "band_gap_eV": 4.0, "magnetic_order": "none"}, "notes_on_the_results": {"notes": ["Under pressure the structure rearranges, with atoms moving by up to 0.17 Å, so the numbers that follow may be far off, and don't count as results. With 2% less and more volume (steps of 0.02 in ln V), and the shape and atoms relaxed, the pressure changes by +1.01 and −0.66 GPa, which is a bulk modulus of 41.5 GPa. Each 1% of volume changes a by 0.41%, b by 0.42% and c by 0.13%, and the angles too. The r²SCAN gap changes by −90 meV when squeezed and by +83 meV when stretched, so dE/d ln V is 4.31 eV and dE/dP is −103.7 meV per GPa. The least direct gap changes by −109 meV when squeezed and by +101 meV when stretched, so its dE/d ln V is 5.26 eV and its dE/dP is −126.6 meV per GPa.", "Its elastic constants didn't settle whether the structure is mechanically stable, and these results are for it with its symmetry kept.", "The remaining notes are on the crystal's structure and ground state.", "The crystal lies 8 meV per atom above another structure of this formula, one from our own calculations in space group Cmc2_1."]}, "run_times": {"this_property": ["r²SCAN relaxation in a fixed cell, 9 runs (32 atoms, 80 k-points): from 32 s (1 step) to 2.4 min (7 steps) on 16 vCPUs, summing to 13 min.", "r²SCAN single point with band energies, 3 runs (32 atoms, 24 k-points, bands at 31 k-points): 24 to 28 s each on 16 vCPUs (AMD EPYC), summing to 79 s.", "Together these used 3.9 vCPU-hours."]}}